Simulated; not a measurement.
{"formula": "KInBr3", "space_group": "P-3", "property": "point defect", "of": {"defect": "Te on Br's site", "site": ["Br", "6g", 0.086, 0.3898, 0.1243]}, "method": {"name": "r²SCAN+rVV10 supercell at one k-point, searched from several starting structures in PBEsol, corrected for its size, and set against HSE06's band edges", "program": "VASP 6.6.1, with our DFT code for the band edges and the permittivity, and pydefect 0.10.1 for the correction", "known_error": "Twenty-four acceptors' levels were 0.26 eV from measured ones on average, and mostly too deep, and localised holes were up to 0.8 eV too deep; formation energies were 0.5 eV off for Schottky and Frenkel pairs, nearly all in halides, and a like calculation of neutral oxygen vacancies was 0.8 eV off."}, "notes": ["The remaining notes are on the crystal's structure and ground state.", "The gap of a halide in r²SCAN+rVV10 is typically 25 to 35% too narrow, by our tests."], "caution": "Some of these results are doubtful; see the notes after them.", "structure": {"cell": {"a": 8.469, "c": 10.733}, "sites": [["K", "2c", 0, 0, 0.2379], ["K", "2d", "1/3", "2/3", 0.3714], ["In", "2d", "1/3", "2/3", 0.7428], ["In", "2d", "1/3", "2/3", 0.997], ["Br", "6g", 0.086, 0.3898, 0.1243], ["Br", "6g", 0.0956, 0.3811, 0.6193]], "relaxed_in": "r²SCAN+rVV10", "starting_structure": "a calculated one from the Materials Project"}, "values": {"host_band_gap_eV": 3.32, "stable_charges": [1, 0, -1], "transition_levels": [{"charges": "+1/0", "above_valence_band_eV": null, "below_conduction_band_eV": null}, {"charges": "0/-1", "above_valence_band_eV": 2.0, "below_conduction_band_eV": 1.32, "kind": "hole localised at the defect"}], "formation_energy_with_fermi_level_at_valence_band_top_eV": {"+1": -0.18, "0": 1.06, "-1": 3.06}, "formation_energy_with_fermi_level_in_mid_gap_eV": 1.06, "growth_for_these_energies": {"favours_the_defect": "most", "chemical_potentials_from_elements_at_0_K_eV": {"Te": -0.28, "Br": -1.14}, "in_equilibrium_with": ["solid K₃InBr₆ from Alexandria", "solid KInBr₄ from the Materials Project", "solid In₃Te₃Br from the Materials Project"]}, "unpaired_electrons": {"+1": 0, "0": 1, "-1": 0}, "capture_of_a_carrier": {"charge_before": 0, "captures": "electron", "zero_phonon_line_eV": 1.32, "relaxation_energy_eV": 0.65, "mean_phonon_energy_meV": 15, "huang_rhys_factor": 43.5, "classical_barrier_to_nonradiative_capture_eV": 0.17, "emission_peak_if_radiative_eV": 0.67, "emission_width_at_300_K_eV": 0.44}}, "ground_state": {"method": "r²SCAN+rVV10", "program": "our DFT code", "energy_above_hull_meV_per_atom": 0, "magnetic_order": "none"}, "notes_on_the_results": {"notes": ["Charges from +1 to −1 were calculated, in a supercell of 60 atoms whose images lie 13.7 Å apart. There, at one mean-value k-point, away from Γ, VASP relaxed ten defect structures with PBEsol, and then, with r²SCAN+rVV10, the best at each charge that the defect held. A relaxation stops, often at its first step in the second functional, once it is predicted to gain under 4 meV more in the first or 8 meV in the second, and that gain is counted. One that runs out of steps may have up to 50 meV left. The size correction (after Kumagai and Oba) uses a static permittivity of 6.9 to 7.7 by axis. Of two sites it is on the one that is lowest at a charge of −1, by 0.27 eV in PBEsol. Its other charges were started only there, and on another site its levels may differ.", "Aligned by the mean electrostatic potential, HSE06's valence-band top lies 0.30 eV below r²SCAN+rVV10's, and its conduction-band bottom 0.24 eV above r²SCAN+rVV10's, whose gap is 2.79 eV with the supercell's settings. Unless it is said below, a deep level stays put while those edges move, so its depth changes by that edge's shift.", "The level (+1/0) isn't settled, since if the localised hole comes out too deep, it comes out too near the valence band. The crossing (+1/−1) doesn't depend on that, and lies 1.62 eV above the valence-band top. At the level (0/−1) the hole is localised on a single Te (one with 2 In and 3 K neighbours). Its energy is taken from the orbital that it empties, in the distorted cell with that orbital filled, since r²SCAN would spread it out, and moves with the valence-band top from r²SCAN to HSE06.", "At a charge of −1, it has 2 In at 2.70 to 2.91 Å, where Br had 1 In at 2.62 Å, and lies 0.5 Å off the site. At a charge of +1, it has 3 In at 2.74 to 3.04 Å, where Br had 1 In at 2.62 Å, and lies 1.0 Å off the site, and one In atom has moved 0.8 Å off its site. At a charge of 0 the defect has the localised hole. 74% of its orbital is on one Te. The Te's 2 bonds to In, of 2.70 to 2.91 Å, lengthen by between 0.09 and 0.35 Å, and its 3 bonds to K, of 3.37 to 4.15 Å, lengthen by between 0.09 and 0.37 Å.", "At a charge of 0 the defect can capture an electron from the conduction-band bottom, which frees 1.32 eV. The atoms then move, by 6.8 amu^½ Å in mass-weighted distance, and give 0.65 eV to phonons, so the emission peaks at 0.67 eV. Of that relaxation, 0.24 eV is the correction for the cell's size, mostly for the ions' polarisation beyond it. The motion and its forces are only those within the cell. By the forces that set off that motion, the phonons' mean energy is 15 meV, and so the Huang–Rhys factor is 44. That makes the band 0.23 eV wide at half its height in the cold, and 0.44 eV at 300 K. The two states' parabolas cross 0.17 eV up, which is the classical barrier to capture without light. Any error in HSE06's gap passes into these energies. Stiff modes rule the phonons' mean energy, so the Huang–Rhys factor is a lower bound. The electron is taken from its band's edge, though by this method it first traps itself in this crystal, by 0.42 eV, which would lower the zero-phonon line by as much. In our tests in GaN, this method's emission peaks were 0.15 to 0.9 eV too low.", "By this method a hole also traps itself in the perfect crystal, by 0.47 eV, so no more than the rest of its depth binds it to the defect.", "These numbers aren't settled, and are only for information. Counted from the valence-band top, the runs put the level (+1/0) at 1.24 eV.", "Br₂ is taken as no richer than at 1000 K and 1 bar, and all else is at 0 K. With the Fermi level less than 0.18 eV above the valence-band top, or less than 0.26 eV below the conduction-band bottom, its energy is below zero, so it would form until it had pushed the Fermi level back.", "Only the nearest neighbours are listed, so longer bonds may be left out. HSE06 often makes so wide a gap too narrow, by a few tenths of an eV or, in the widest, by over 2 eV, so levels may lie further from one edge or both than is given, and one just inside the true gap may be missed. The edges' error also passes into the formation energies of charged states, and of those with a shallow or localised carrier."]}, "run_times": {"this_property": ["Our DFT code, r²SCAN single point (20 atoms, 18 k-points): 10 s on 4 vCPUs (AMD EPYC).", "Our DFT code, r²SCAN single point (20 atoms, 72 k-points): 9 s on 16 vCPUs (AMD EPYC).", "Our DFT code, r²SCAN single point with band energies, 2 runs (20 atoms, 18 k-points): 9 s (bands at 14 k-points) and 15 s (bands at 37 k-points) on 16 vCPUs (AMD EPYC).", "Our DFT code, r²SCAN single point with band energies (20 atoms, 18 k-points, bands at 7 k-points): 14 s on 4 vCPUs (AMD EPYC).", "Our DFT code, HSE06 single point (20 atoms, 18 k-points): 53 s on 32 vCPUs (AMD EPYC).", "Our DFT code, r²SCAN single point with band energies (20 atoms, 36 k-points, bands at 4 k-points): 13 s on 4 vCPUs (AMD EPYC).", "Our DFT code, r²SCAN DFPT Γ-point phonons, permittivity and Born charges with their ground state (20 atoms, 24 k-points, further k-points of its own for the field's response): 55 s on 16 vCPUs (AMD EPYC).", "pydefect, finite-size charge corrections, 26 runs: 2 to 4 s each on 4 vCPUs, summing to 62 s.", "Its runs, timed or not, include those on the perfect crystal, and any on an element, but not those behind its hull of competing phases."]}}